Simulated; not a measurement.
{"formula": "PtSi3As2", "space_group": "P1", "property": "point defect", "of": {"defect": "As vacancy", "site": ["As", "1a", 0.9402, 0.5613, 0.5942]}, "method": {"name": "HSE06 supercell at one k-point, with the atoms held where r²SCAN left them after a search in PBEsol, and corrected for its size", "program": "VASP 6.6.1, with our DFT code for the band gap and the permittivities, our DFT code for the step to the valence-band top, and pydefect 0.10.1 for the correction", "known_error": "This sort of defect wasn't checked systematically, but donors' levels deeper than 0.1 eV were 0.3 eV from measured ones on average, and anion vacancies' 0.5 eV. Any check of this hybrid's levels against measurement, here or in the notes, used r²SCAN's step from the supercell's highest filled level to the valence-band top. None was repeated with the hybrid's own step, which is used here. That step is calculated in our DFT code, and is taken to be the same in VASP."}, "caution": "Some of these results are doubtful; see the notes after them.", "values": {"host_band_gap_eV": 0.76, "stable_charges": [0, -1], "further_charges_may_be_stable": true, "transition_levels": [{"charges": "0/-1", "above_valence_band_eV": 0.34, "below_conduction_band_eV": 0.42}]}, "structure": {"cell": {"a": 4.981, "b": 5.672, "c": 8.334, "alpha": 91.86, "beta": 93.25, "gamma": 108.06}, "sites": [["Pt", "1a", 0, 0, 0], ["Pt", "1a", 0.1417, 0.277, 0.428], ["Si", "1a", 0.1945, 0.7468, 0.8361], ["Si", "1a", 0.3239, 0.0518, 0.2341], ["Si", "1a", 0.4845, 0.312, 0.6563], ["Si", "1a", 0.7251, 0.6182, 0.102], ["Si", "1a", 0.8125, 0.2491, 0.1872], ["Si", "1a", 0.8188, 0.9044, 0.5021], ["As", "1a", 0.3373, 0.4081, 0.9124], ["As", "1a", 0.4394, 0.6853, 0.3144], ["As", "1a", 0.6402, 0.9866, 0.7515], ["As", "1a", 0.9402, 0.5613, 0.5942]], "relaxed_in": "r²SCAN", "starting_structure": "a calculated one from the Alexandria database"}, "ground_state": {"method": "r²SCAN", "program": "our DFT code", "energy_above_hull_meV_per_atom": 0, "magnetic_order": "none"}, "notes_on_the_results": {"notes": ["Charges from +3 to −1 were calculated, in a supercell of 48 atoms whose images lie 10.0 Å apart. There, at one mean-value k-point, away from Γ, VASP relaxed 16 defect structures with PBEsol, and then, with r²SCAN, the best at each charge that the defect held. A relaxation stops, often at its first step in the second functional, once it is predicted to gain under 4 meV more in the first or 8 meV in the second, and that gain is counted. One that runs out of steps may have up to 50 meV left. The size correction (after Kumagai and Oba) uses a static permittivity of 19 to 22 by axis. Of three sites it is on the one that is lowest at a charge of +1, by 0.12 and 0.44 eV in PBEsol. Its other charges were started only there, and on another site its levels may differ. Of the four sites that As has, only three were calculated.", "VASP then ran HSE06 on three of the defect's structures and on the perfect cell, with the atoms held. Those are the states that were stable in r²SCAN or might become so, and the hybrid hasn't tested any other charge. The valence-band top is the perfect cell's highest level, moved by HSE06's own step from its k-point to the true top, and the gap of 0.8 eV is HSE06's by our DFT code. These values leave out spin–orbit coupling, which hardly changes the ground state's gap. The step from the perfect cell's highest filled level to the valence-band top is 0.46 eV, by two HSE06 runs in our DFT code on r²SCAN's structures: the perfect supercell at its one k-point, and the crystal's own cell on a k-mesh. Having only one k-point shifts that level, usually downwards through the exact exchange, and counting the step from it cancels that error.", "A charge of +1 isn't counted, since its last carriers may belong to the host, and stay near the defect only in so small a cell. But it may be a real state of the defect.", "As the Fermi level rises through the gap, the defect's charge seems to go from +1 to 0, then −1. (+1/0) isn't settled, and came out 0.16 eV above the valence-band top and 0.60 eV below the conduction-band bottom. (0/−1) lies 0.34 eV above the valence-band top and 0.42 eV below the conduction-band bottom.", "Counting from the valence-band top, the study from r²SCAN's energies, in the same gap, has (0/−1) at 0.40 eV.", "At a charge of +1, its 3 nearest Si (at first 2.36 Å away) move by 0.1 to 0.4 Å inwards, and its nearest Pt (at first 2.56 Å away) moves about 0.15 Å outwards. At a charge of 0, with one unpaired electron, its 3 nearest Si (at first 2.36 Å away) move by 0.2 to 0.5 Å inwards, and its nearest Pt (at first 2.56 Å away) moves about 0.15 Å outwards, and two Si have formed a bond of 2.65 Å. At a charge of −1, its 3 nearest Si (at first 2.36 Å away) move by 0.2 to 0.7 Å inwards, and its nearest Pt (at first 2.56 Å away) moves about 0.15 Å outwards, and two Si have formed a bond of 2.53 Å.", "The remaining notes are on the crystal's structure and ground state.", "At its size, the gap in r²SCAN is typically 20 to 40% too narrow, by our tests, and can be under half the real one."]}, "run_times": {"this_property": ["Our DFT code, r²SCAN single point (12 atoms, 48 k-points): 9 s on 4 vCPUs (AMD EPYC).", "Our DFT code, HSE06 single point with band energies (12 atoms, 80 k-points, bands at 9 k-points): 7.0 min on 16 vCPUs (Intel Xeon).", "Our DFT code, r²SCAN single point with band energies (12 atoms, 90 k-points, bands at 4 k-points): 41 s on 4 vCPUs (Intel Xeon).", "Our DFT code, r²SCAN DFPT Γ-point phonons, permittivity and Born charges with their ground state (12 atoms, 120 k-points, further k-points of its own for the field's response): 4.0 min on 16 vCPUs (AMD EPYC).", "pydefect, finite-size charge corrections, 17 runs: 1 to 3 s each on 4 vCPUs (AMD EPYC), summing to 29 s.", "Our DFT code, HSE06 single point of the perfect supercell for the step to the valence-band top (48 atoms, 1 k-point): 14 s on 16 vCPUs (Intel Xeon).", "Our DFT code, HSE06 single point with band edges for the step to the valence-band top (12 atoms, 90 k-points): 23 s on 16 vCPUs (Intel Xeon).", "Its runs, timed or not, include those on the perfect crystal, and the semilocal search for the defect's structures."]}}